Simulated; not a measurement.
{"material": "amorphous SiO₂/largely crystalline HfO₂ with an oxide layer of 50% Nd and 50% Sc, at 3.6×10¹⁴ cations/cm²", "family": "thinner and thicker dipole layers between amorphous silica and largely crystalline hafnia", "design": {"dopant": "Sc", "codopant": "Nd", "share": 50, "cations": 4}, "added_cations_1e14_per_cm2": {"Nd": 1.81, "Sc": 1.81}, "method": "Learned potentials made this structure. NEP89 quenched the two films, and PET-MAD relaxed them, and then, with every mass set to 25 u, melted the middle of the stack at 5000 K, held it at 3200 K for 4.5 ps, cooled it to 1400 K in 9 ps and then to 100 K, and relaxed it. r²SCAN in our DFT code at 500 eV (PAW, Γ point, dipole correction) then relaxed it for up to 12 steps, towards 0.12 eV/Å. Atoms tagged 0 stayed where the potentials put them, and those tagged 2 moved as one body. The undoped stacks' and crystalline oxides' values were calculated beforehand in our DFT code, with the same PAW files. A threshold shift is the vacuum step of a blank, which is the same stack with a layer of HfO₂, less this stack's. The learned potential is poor for open 4f shells, so it melted La in place of Nd, and only the DFT relaxation tells the two apart. There Nd is trivalent, with its 4f electrons held in the core, so their levels are left out of the gap. The blank's layer has as many cations as this one. What HSE06 adds to the blank is taken from a blank with eight. No cell was tested for whether bonds still join the silica to the hafnia.", "check_against_measurements": "At this dose the method failed its check. With La, Al and Y, mean shifts from the blank were 0.165 V off, where predicting no shift gives 0.166, though the three came out in the measured order. From the stack with no layer, which wasn't the check's zero, they were 0.05 V off. The measured values were interpolated or scaled from other doses, and the other elements and quantities are unchecked at this one. No measured shift was compared for Nd. Measured with Sc alone, in other stacks: −0.05 V for a whole film of its oxide, with fixed charge taken out (Adachi et al., ECS Transactions 11(4), 157, 2007).", "limits": "There is no silicon channel, gate metal or fixed charge, and the layer was put at the interface by hand. The potentials have no explicit long-range electrostatics. PET-MAD's energies favour large dipoles more than r²SCAN's do, so it probably exaggerates differences between layers. The slab's free faces can set its gap. The melt's height is fixed by an assumed volume for each oxide, which the added thickness mostly repeats.", "note": "This is one small glass. Its step scatters from glass to glass by 0.6 to 1.2 V, depending on the layer, so only the mean of many is a prediction. A state's shares are as our DFT code divides it among the atoms, and another division would give other shares.", "caution": "Some of these results are doubtful; see the notes after them.", "zero_of_the_shifts": "The blank only adds HfO₂ to HfO₂, which should shift nothing, yet its vacuum step lies 0.21 ± 0.05 V from that of the stack with no layer, for an unknown cause. So the zero of these shifts is unsure by about that much, and those from the blank were mostly more negative than the measured ones.", "threshold_shift_of_all_cells_V": {"mean": -0.239, "standard_error": 0.07, "cells": 127, "mean_from_the_stack_with_no_layer": -0.028}, "r2SCAN": {"vacuum_step_hafnia_less_silica_eV": -1.94, "slab_gap_eV": 3.734, "highest_filled_state_shares": {"Si": 0.03, "O": 0.95, "Hf": 0.01, "Sc": 0.01, "Nd": 0.0}, "lowest_empty_state_shares": {"Si": 0.0, "O": 0.42, "Hf": 0.57, "Sc": 0.0, "Nd": 0.01}, "threshold_shift_V": 1.252, "largest_force_left_eV_per_angstrom": 0.045, "dopants": {"Nd": {"effective_coordination_number": 5.41, "oxygen_bond_angstrom": 2.376, "share_of_its_oxygens_on_Si": 0.17, "share_of_its_oxygens_on_Hf": 0.92}, "Sc": {"effective_coordination_number": 3.93, "oxygen_bond_angstrom": 2.021, "share_of_its_oxygens_on_Si": 0.67, "share_of_its_oxygens_on_Hf": 0.56}}, "Si_O_Si_bridges": 43, "oxygens_on_one_Si": 10, "O_O_bonds": 0}, "structure_from_the_learned_potentials": {"cell_angstrom": [10.5, 10.5, 28.0], "elements": "Si O O O O O O O O O Si O Si O O Si Si Si O O O O Si O O O O O Si O O Si O O O Si Si O O O O O O O O Si O Si O O Si Si Si O Si Si Si Si O O Si O O Si O O O Si O O Si O O O Hf Hf Hf O O Hf Hf O O O O Hf O O O Hf O O Hf O O O Hf O O Hf Hf Hf O Hf O O O O Hf O Hf O O O Hf Hf O O O O Hf O Hf O Hf O O O O Hf O O O O O O O Hf O O O O Hf Hf O O Sc Nd O O O Nd O Sc", "tags": "1011111110001011000010010010010011111100010010001011111110001100110001112112111111112222111212121212212112212222211121222121221212221121112112221111111111", "positions_angstrom": [[7.802, 1.646, 12.989], [1.604, 3.578, 8.742], [9.034, 1.754, 9.533], [3.703, 1.164, 13.017], [9.022, 4.411, 10.123], [8.159, 9.875, 10.144], [6.575, 2.338, 13.89], [4.222, 6.218, 10.945], [5.641, 9.302, 10.642], [5.848, 6.997, 9.105], [1.526, 3.075, 7.209], [8.261, 9.441, 5.478], [9.312, 2.904, 10.6], [1.726, 1.472, 7.144], [10.202, 6.406, 11.56], [0.566, 7.776, 11.7], [8.939, 3.014, 6.124], [4.393, 4.19, 7.151], [9.164, 0.213, 7.601], [5.529, 4.785, 6.093], [4.867, 1.167, 10.604], [5.599, 0.946, 6.307], [9.341, 0.075, 5.984], [10.465, 8.704, 12.856], [7.541, 5.536, 7.662], [2.897, 3.779, 6.546], [8.788, 1.192, 14.168], [0.413, 10.182, 5.722], [8.28, 0.438, 8.922], [0.774, 8.417, 10.205], [4.138, 5.215, 8.384], [7.196, 8.347, 6.11], [2.816, 2.508, 10.844], [7.466, 8.332, 12.29], [2.988, 9.813, 10.25], [2.92, 0.929, 14.441], [2.083, 8.791, 9.336], [5.387, 9.008, 14.481], [1.435, 9.415, 7.962], [3.192, 10.084, 6.074], [8.231, 4.339, 5.421], [4.136, 0.562, 15.545], [5.116, 2.912, 7.847], [6.744, 0.899, 8.636], [8.369, 6.867, 9.84], [7.1, 5.345, 6.103], [7.702, 2.66, 7.148], [7.386, 6.855, 8.606], [3.112, 7.554, 8.967], [7.171, 6.848, 5.423], [1.683, 3.523, 10.372], [4.323, 6.512, 9.342], [4.075, 2.056, 11.685], [8.402, 2.614, 11.91], [4.528, 10.232, 9.924], [8.827, 5.801, 10.975], [7.095, 9.531, 11.348], [1.708, 10.411, 6.705], [7.702, 8.119, 7.64], [9.097, 1.572, 5.332], [5.471, 3.572, 13.736], [4.957, 3.331, 12.201], [4.488, 10.1, 8.302], [6.295, 1.896, 7.445], [2.016, 4.929, 11.084], [2.207, 9.954, 14.484], [5.653, 8.899, 6.128], [4.717, 10.113, 6.693], [10.487, 3.394, 6.635], [4.285, 3.344, 14.801], [2.928, 5.987, 11.917], [4.735, 7.048, 16.124], [4.681, 5.868, 22.667], [0.631, 2.417, 19.07], [3.669, 8.818, 15.531], [6.12, 9.371, 21.141], [1.764, 2.794, 16.73], [5.881, 5.881, 19.122], [0.97, 9.458, 19.097], [0.009, 0.477, 18.376], [3.947, 5.298, 15.296], [10.329, 3.331, 16.777], [8.522, 5.498, 18.078], [3.369, 5.634, 13.431], [2.24, 5.87, 22.616], [0.87, 2.37, 21.135], [9.932, 9.37, 22.667], [5.005, 0.621, 20.849], [5.876, 2.135, 19.022], [4.435, 4.458, 18.646], [2.235, 4.916, 16.405], [10.254, 7.62, 20.853], [7.16, 0.629, 18.51], [5.006, 7.619, 20.854], [2.021, 7.586, 15.752], [10.256, 4.121, 20.851], [7.238, 5.523, 16.426], [2.24, 2.37, 22.609], [5.934, 5.08, 14.193], [8.786, 4.118, 22.244], [6.123, 2.37, 21.146], [9.688, 3.942, 18.64], [9.932, 5.869, 22.667], [1.633, 6.571, 17.496], [7.861, 3.733, 15.986], [5.005, 4.119, 20.853], [2.281, 0.618, 20.654], [7.777, 5.537, 12.139], [0.871, 5.871, 21.141], [2.24, 9.374, 22.614], [3.533, 4.118, 22.241], [7.49, 2.373, 22.623], [7.533, 4.115, 20.66], [1.92, 2.098, 14.883], [8.772, 7.673, 18.566], [8.716, 1.97, 16.056], [7.533, 0.625, 20.66], [9.92, 0.322, 16.45], [7.532, 7.62, 20.659], [4.68, 9.369, 22.665], [3.534, 0.618, 22.239], [3.775, 9.002, 17.51], [6.12, 5.869, 21.143], [0.598, 5.468, 18.882], [3.534, 7.618, 22.242], [7.49, 9.373, 22.614], [1.774, 0.878, 17.35], [2.283, 4.121, 20.655], [10.299, 7.582, 17.31], [8.785, 7.619, 22.243], [9.934, 2.368, 22.664], [10.254, 0.619, 20.849], [2.086, 7.346, 12.117], [7.018, 0.758, 16.464], [4.681, 2.367, 22.668], [5.312, 4.702, 16.902], [7.097, 7.579, 17.516], [5.169, 7.614, 18.18], [7.49, 5.871, 22.616], [5.871, 9.504, 19.0], [8.691, 1.988, 18.283], [2.283, 7.619, 20.659], [0.87, 9.37, 21.139], [8.786, 0.619, 22.244], [0.359, 2.869, 11.017], [3.339, 2.915, 18.011], [5.968, 0.29, 14.736], [0.054, 8.941, 15.042], [6.995, 0.348, 12.417], [8.72, 9.688, 18.661], [8.03, 6.682, 15.064], [3.644, 0.591, 18.624], [3.441, 6.25, 18.452], [7.021, 6.78, 13.399]]}, "structure_after_r2SCAN": {"cell_angstrom": [10.5, 10.5, 28.0], "elements": "Si O O O O O O O O O Si O Si O O Si Si Si O O O O Si O O O O O Si O O Si O O O Si Si O O O O O O O O Si O Si O O Si Si Si O Si Si Si Si O O Si O O Si O O O Si O O Si O O O Hf Hf Hf O O Hf Hf O O O O Hf O O O Hf O O Hf O O O Hf O O Hf Hf Hf O Hf O O O O Hf O Hf O O O Hf Hf O O O O Hf O Hf O Hf O O O O Hf O O O O O O O Hf O O O O Hf Hf O O Sc Nd O O O Nd O Sc", "tags": "1011111110001011000010010010010011111100010010001011111110001100110001112112111111112222111212121212212112212222211121222121221212221121112112221111111111", "positions_angstrom": [[7.786, 1.587, 12.83], [1.604, 3.578, 8.742], [9.094, 1.724, 9.489], [3.775, 0.879, 12.883], [8.908, 4.395, 9.968], [8.176, 9.837, 10.107], [6.538, 2.118, 13.794], [4.222, 6.265, 10.91], [5.641, 9.241, 10.628], [5.848, 6.997, 9.105], [1.526, 3.075, 7.209], [8.261, 9.441, 5.478], [9.23, 2.927, 10.513], [1.726, 1.472, 7.144], [10.194, 6.22, 11.481], [0.535, 7.603, 11.629], [8.939, 3.014, 6.124], [4.393, 4.19, 7.151], [9.164, 0.213, 7.601], [5.529, 4.785, 6.093], [4.83, 1.123, 10.492], [5.599, 0.946, 6.307], [9.341, 0.075, 5.984], [10.399, 8.53, 12.763], [7.541, 5.536, 7.662], [2.897, 3.779, 6.546], [8.954, 1.23, 13.855], [0.413, 10.182, 5.722], [8.28, 0.438, 8.922], [0.798, 8.256, 10.157], [4.138, 5.215, 8.384], [7.196, 8.347, 6.11], [2.648, 2.307, 10.894], [7.501, 8.178, 12.194], [2.988, 9.713, 10.258], [3.061, 0.52, 14.305], [2.081, 8.733, 9.301], [5.622, 8.595, 14.246], [1.435, 9.415, 7.962], [3.192, 10.084, 6.074], [8.231, 4.339, 5.421], [4.342, 0.162, 15.339], [5.116, 2.912, 7.847], [6.744, 0.899, 8.636], [8.391, 6.892, 9.818], [7.1, 5.345, 6.103], [7.702, 2.66, 7.148], [7.386, 6.855, 8.606], [3.125, 7.538, 8.88], [7.171, 6.848, 5.423], [1.644, 3.445, 10.373], [4.326, 6.518, 9.308], [4.005, 1.906, 11.613], [8.177, 2.608, 11.71], [4.519, 10.154, 9.908], [8.767, 5.742, 10.895], [7.127, 9.394, 11.28], [1.708, 10.411, 6.705], [7.702, 8.119, 7.64], [9.097, 1.572, 5.332], [5.424, 3.338, 13.642], [4.894, 3.174, 12.11], [4.488, 10.1, 8.302], [6.295, 1.896, 7.445], [2.121, 4.811, 11.06], [2.436, 9.496, 14.319], [5.653, 8.899, 6.128], [4.717, 10.113, 6.693], [10.487, 3.394, 6.635], [4.176, 3.12, 14.632], [2.973, 5.906, 11.881], [5.077, 6.676, 15.949], [4.91, 5.334, 22.345], [0.873, 1.956, 18.73], [3.941, 8.4, 15.327], [6.349, 8.837, 20.819], [1.951, 2.325, 16.654], [6.089, 5.343, 18.806], [1.113, 8.804, 18.763], [0.257, -0.055, 18.086], [3.946, 5.061, 15.214], [10.506, 2.92, 16.535], [8.717, 5.07, 17.86], [3.519, 5.534, 13.344], [2.468, 5.336, 22.294], [1.098, 1.836, 20.813], [10.161, 8.836, 22.345], [5.234, 0.087, 20.527], [6.122, 1.537, 18.72], [4.505, 4.06, 18.396], [2.376, 4.467, 16.448], [10.483, 7.086, 20.531], [7.435, 0.101, 18.16], [5.235, 7.085, 20.532], [2.414, 7.006, 15.57], [10.484, 3.587, 20.529], [7.281, 5.12, 16.221], [2.468, 1.836, 22.287], [5.986, 4.786, 14.148], [9.014, 3.584, 21.922], [6.352, 1.836, 20.824], [9.774, 3.464, 18.362], [10.161, 5.335, 22.345], [1.795, 6.23, 17.391], [7.975, 3.289, 16.001], [5.234, 3.585, 20.531], [2.51, 0.084, 20.332], [7.676, 5.458, 12.009], [1.099, 5.337, 20.819], [2.468, 8.84, 22.292], [3.762, 3.584, 21.92], [7.719, 1.839, 22.301], [7.762, 3.581, 20.338], [2.008, 1.607, 14.806], [9.048, 7.156, 18.29], [8.975, 1.617, 15.797], [7.762, 0.091, 20.338], [10.142, -0.12, 16.15], [7.761, 7.086, 20.337], [4.909, 8.835, 22.343], [3.762, 0.084, 21.917], [4.014, 8.599, 17.283], [6.348, 5.335, 20.821], [0.729, 5.077, 18.671], [3.763, 7.084, 21.921], [7.719, 8.839, 22.292], [2.03, 0.336, 17.165], [2.512, 3.587, 20.333], [10.486, 7.116, 16.904], [9.013, 7.085, 21.921], [10.162, 1.834, 22.342], [10.483, 0.085, 20.527], [2.024, 7.179, 12.16], [7.292, 0.299, 16.128], [4.91, 1.833, 22.346], [5.34, 4.266, 16.668], [7.324, 7.108, 17.338], [5.394, 7.18, 17.971], [7.719, 5.337, 22.294], [6.098, 9.037, 18.714], [8.947, 1.475, 18.062], [2.511, 7.085, 20.337], [1.099, 8.836, 20.817], [9.014, 0.085, 21.922], [0.248, 2.974, 11.03], [3.592, 2.376, 17.84], [6.161, -0.062, 14.463], [0.376, 8.512, 14.888], [7.047, 0.19, 12.38], [8.954, 9.179, 18.355], [8.094, 6.275, 14.888], [3.988, 0.156, 18.36], [3.652, 5.909, 18.246], [6.954, 6.652, 13.349]]}, "notes_on_the_results": {"known_limit": "Where our DFT code holds a lanthanide's 4f shell in the core, it uses pslibrary's PAW files with an added f projector. That projector was set by agreement with VASP, so a repeat in VASP isn't wholly independent. "}, "run_times": ["melt and quench of 2 cells with the learned potential PET-MAD, 64 runs (154 atoms): 2,997 to 4,966 s each on 4 vCPUs (AMD EPYC, Intel Xeon).", "r²SCAN relaxation in our DFT code, 128 runs (154 atoms): 98 to 805 s each on 16 vCPUs (AMD EPYC, Intel Xeon).", "HSE06 single point in our DFT code, 4 runs (154 atoms): 372 to 585 s each on 16 vCPUs (AMD EPYC)."]}